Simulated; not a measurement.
{"material": "amorphous SiO₂/largely crystalline HfO₂ with an oxide layer of 75% B and 25% Sm", "family": "dipole layers between amorphous silica and largely crystalline hafnia", "design": {"dopant": "Sm", "codopant": "B", "share": 75}, "added_cations_1e14_per_cm2": {"B": 5.44, "Sm": 1.81}, "method": "Learned potentials made this structure. NEP89 quenched the two films, and PET-MAD relaxed them, and then, with every mass set to 25 u, melted the middle of the stack at 5000 K, held it at 3200 K for 4.5 ps, cooled it to 1400 K in 9 ps and then to 100 K, and relaxed it. r²SCAN in our DFT code at 500 eV (PAW, Γ point, dipole correction) then relaxed it for up to 12 steps, towards 0.12 eV/Å. Atoms tagged 0 stayed where the potentials put them, and those tagged 2 moved as one body. The undoped stacks' and crystalline oxides' values were calculated beforehand in our DFT code, with the same PAW files. A threshold shift is the vacuum step of a blank, which is the same stack with a layer of HfO₂, less this stack's. The learned potential is poor for open 4f shells, so it melted Y in place of Sm, and only the DFT relaxation tells the two apart. There Sm is trivalent, with its 4f electrons held in the core, so their levels are left out of the gap.", "check_against_measurements": "This method missed its check: for six elements, differences between mean shifts were 0.32 V off, where 0.25 was allowed and predicting no change gives 0.44. That supports a large change's direction, and not its size. The other quantities are unchecked. No measured shift was compared for B. No measured shift was compared for Sm.", "limits": "There is no silicon channel, gate metal or fixed charge, and the layer was put at the interface by hand. The potentials have no explicit long-range electrostatics. PET-MAD's energies favour large dipoles more than r²SCAN's do, so it probably exaggerates differences between layers. The slab's free faces can set its gap. The melt's height is fixed by an assumed volume for each oxide, which the added thickness mostly repeats.", "note": "This is one small glass. Its step scatters from glass to glass by 0.6 to 1.2 V, depending on the layer, so only the mean of many is a prediction. A state's shares are as our DFT code divides it among the atoms, and another division would give other shares.", "caution": "Some of these results are doubtful; see the notes after them.", "zero_of_the_shifts": "The blank only adds HfO₂ to HfO₂, which should shift nothing, yet its vacuum step lies 0.26 ± 0.05 V from that of the stack with no layer, for an unknown cause. So the zero of these shifts is unsure by about that much, and those from the blank were mostly more negative than the measured ones. This layer's mean shift is negative from the blank and positive from the stack with no layer, so the calculation doesn't show which way it moves a threshold.", "threshold_shift_of_all_cells_V": {"mean": -0.208, "standard_error": 0.078, "cells": 127, "mean_from_the_stack_with_no_layer": 0.052}, "r2SCAN": {"vacuum_step_hafnia_less_silica_eV": -2.494, "slab_gap_eV": 3.52, "highest_filled_state_shares": {"Si": 0.02, "O": 0.95, "Hf": 0.0, "B": 0.02, "Sm": 0.01}, "lowest_empty_state_shares": {"Si": 0.0, "O": 0.39, "Hf": 0.61, "B": 0.0, "Sm": 0.0}, "threshold_shift_V": 0.986, "largest_force_left_eV_per_angstrom": 0.119, "dopants": {"B": {"effective_coordination_number": 2.76, "oxygen_bond_angstrom": 1.348, "share_of_its_oxygens_on_Si": 0.4, "share_of_its_oxygens_on_Hf": 0.4}, "Sm": {"effective_coordination_number": 4.54, "oxygen_bond_angstrom": 2.28, "share_of_its_oxygens_on_Si": 0.7, "share_of_its_oxygens_on_Hf": 0.3}}, "Si_O_Si_bridges": 41, "oxygens_on_one_Si": 14, "O_O_bonds": 0}, "structure_from_the_learned_potentials": {"cell_angstrom": [10.5, 10.5, 29.0], "elements": "Si O O O O O O Si O Si O O Si O Si Si O O O O O O O Si O Si Si Si O Si O O Si O Si O O O Si Si O O O O O O Si Si O O O O O O Si Si O O O O O Si Si O O O O Si O Si O Si O Hf Hf O Hf Hf Hf O O Hf Hf O O Hf Hf O Hf O O O O O O O Hf O Hf Hf O O O Hf O O O O O O Hf O O Hf O O O Hf O O O Hf O O O Hf O Hf O O O O O O O Hf Hf O Hf Hf O O O O B O B Sm O O B O O O O B O O O O O B Sm B", "tags": "00010101010100010110011010101001110000010110100111100011001011001011111012222121222122121121212221111221221122111111122222211221112121211221211111111111111111111111", "positions_angstrom": [[4.192, 7.309, 6.365], [10.113, 2.678, 7.041], [5.676, 0.878, 5.243], [4.201, 4.854, 12.273], [7.445, 2.252, 6.748], [4.361, 7.532, 12.366], [2.158, 2.069, 6.519], [5.37, 8.739, 11.875], [2.629, 6.923, 6.137], [1.319, 2.638, 12.763], [1.363, 6.406, 8.466], [2.352, 6.392, 11.001], [7.486, 5.762, 8.699], [6.693, 7.176, 8.586], [5.198, 10.013, 6.062], [8.921, 0.204, 9.792], [8.448, 8.192, 6.498], [7.785, 5.388, 10.224], [8.745, 7.831, 10.985], [10.499, 6.681, 6.098], [5.989, 3.708, 5.375], [3.712, 2.909, 10.509], [0.852, 8.339, 9.892], [3.377, 1.341, 7.315], [7.889, 8.457, 16.162], [1.363, 6.176, 6.838], [9.071, 9.576, 16.311], [5.959, 2.256, 6.125], [4.493, 0.952, 14.533], [1.162, 3.162, 7.201], [6.44, 9.789, 7.083], [8.496, 5.814, 12.66], [1.104, 6.757, 10.012], [0.002, 0.014, 10.056], [8.837, 1.728, 7.346], [5.156, 6.067, 6.006], [8.263, 9.516, 8.901], [6.666, 4.734, 7.745], [5.213, 7.354, 9.203], [0.172, 4.772, 14.684], [4.788, 8.552, 5.459], [5.424, 2.426, 12.506], [4.757, 6.107, 10.101], [4.737, 2.256, 7.225], [5.182, 10.271, 12.398], [1.644, 3.34, 8.757], [6.424, 5.077, 6.151], [5.563, 1.05, 13.35], [2.583, 0.386, 15.706], [2.931, 2.702, 13.056], [0.822, 4.136, 13.327], [8.926, 6.031, 8.016], [8.643, 1.626, 8.953], [3.774, 10.405, 6.731], [4.082, 3.243, 12.061], [8.87, 6.196, 11.172], [4.245, 7.67, 7.962], [7.83, 5.786, 5.65], [5.314, 8.639, 10.253], [1.404, 4.589, 6.514], [1.279, 9.558, 11.86], [8.308, 8.982, 12.034], [8.938, 6.659, 6.505], [8.978, 0.225, 6.733], [0.614, 1.462, 13.564], [2.813, 1.052, 8.812], [10.373, 5.903, 10.631], [2.33, 2.336, 9.835], [1.292, 2.347, 11.118], [3.875, 6.218, 11.471], [6.831, 8.395, 12.568], [8.029, 9.513, 7.291], [8.728, 0.532, 15.669], [9.454, 1.424, 23.33], [4.206, 9.257, 22.229], [0.707, 7.818, 23.754], [5.955, 1.422, 23.331], [0.576, 2.95, 18.557], [9.454, 6.673, 23.329], [4.085, 9.419, 20.038], [2.456, 8.14, 21.937], [7.704, 9.26, 22.233], [2.455, 6.67, 23.326], [6.359, 1.843, 18.703], [0.702, 5.377, 23.696], [0.705, 4.006, 22.228], [9.585, 5.774, 19.568], [7.7, 5.38, 23.703], [2.3, 0.229, 19.657], [0.679, 9.515, 20.05], [7.706, 2.572, 23.756], [9.07, 9.733, 17.942], [5.955, 2.892, 21.941], [1.518, 1.142, 17.747], [7.706, 7.821, 23.757], [4.204, 7.818, 23.755], [7.704, 4.01, 22.231], [0.641, 4.224, 20.105], [7.596, 8.187, 18.278], [5.748, 0.213, 19.644], [7.686, 9.705, 20.043], [2.455, 2.89, 21.936], [4.203, 2.569, 23.755], [4.198, 8.092, 18.197], [7.7, 0.13, 23.705], [9.443, 0.171, 21.746], [7.027, 1.047, 14.102], [4.139, 6.735, 19.722], [0.707, 2.568, 23.754], [2.45, 0.166, 21.744], [2.404, 5.628, 19.562], [0.782, 6.69, 19.866], [7.777, 6.811, 19.768], [4.346, 3.016, 18.352], [4.072, 2.034, 16.617], [9.578, 6.988, 17.793], [0.75, 1.569, 20.04], [0.706, 9.256, 22.228], [9.454, 8.145, 21.941], [5.95, 0.169, 21.745], [0.702, 0.127, 23.698], [4.205, 4.007, 22.228], [2.452, 5.416, 21.744], [9.19, 1.856, 18.577], [2.114, 7.881, 14.95], [5.955, 6.67, 23.33], [5.949, 5.419, 21.743], [5.949, 5.624, 19.598], [2.458, 3.886, 18.315], [9.544, 4.293, 18.082], [4.205, 0.127, 23.701], [9.461, 3.712, 14.993], [5.956, 8.143, 21.942], [3.976, 1.432, 19.543], [9.443, 5.42, 21.744], [7.722, 3.241, 18.2], [9.592, 0.211, 19.672], [9.455, 2.894, 21.941], [2.455, 1.421, 23.328], [0.681, 6.944, 16.534], [4.205, 5.376, 23.7], [7.509, 5.033, 15.455], [7.662, 4.212, 19.995], [2.418, 6.923, 17.752], [3.745, 1.204, 15.609], [5.92, 4.298, 18.006], [2.255, 0.245, 17.035], [0.732, 9.873, 13.84], [0.023, 8.998, 15.904], [4.33, 4.237, 20.085], [8.167, 3.897, 15.363], [4.383, 8.08, 16.023], [10.134, 6.355, 14.746], [7.591, 2.638, 15.88], [2.777, 9.732, 17.81], [0.739, 9.472, 10.642], [9.181, 8.965, 13.388], [5.885, 9.452, 18.132], [1.108, 4.991, 16.015], [8.206, 10.428, 11.266], [5.952, 6.983, 18.019], [7.773, 1.392, 15.192], [8.025, 6.906, 14.38], [3.28, 7.976, 15.43]]}, "structure_after_r2SCAN": {"cell_angstrom": [10.5, 10.5, 29.0], "elements": "Si O O O O O O Si O Si O O Si O Si Si O O O O O O O Si O Si Si Si O Si O O Si O Si O O O Si Si O O O O O O Si Si O O O O O O Si Si O O O O O Si Si O O O O Si O Si O Si O Hf Hf O Hf Hf Hf O O Hf Hf O O Hf Hf O Hf O O O O O O O Hf O Hf Hf O O O Hf O O O O O O Hf O O Hf O O O Hf O O O Hf O O O Hf O Hf O O O O O O O Hf Hf O Hf Hf O O O O B O B Sm O O B O O O O B O O O O O B Sm B", "tags": "00010101010100010110011010101001110000010110100111100011001011001011111012222121222122121121212221111221221122111111122222211221112121211221211111111111111111111111", "positions_angstrom": [[4.192, 7.309, 6.365], [10.113, 2.678, 7.041], [5.676, 0.878, 5.243], [4.148, 4.867, 12.294], [7.445, 2.252, 6.748], [4.279, 7.528, 12.33], [2.158, 2.069, 6.519], [5.257, 8.741, 11.804], [2.629, 6.923, 6.137], [1.183, 2.592, 12.699], [1.363, 6.406, 8.466], [2.297, 6.366, 10.986], [7.486, 5.762, 8.699], [6.693, 7.176, 8.586], [5.198, 10.013, 6.062], [8.916, 0.204, 9.781], [8.448, 8.192, 6.498], [7.754, 5.292, 10.189], [8.612, 7.718, 10.972], [10.499, 6.681, 6.098], [5.989, 3.708, 5.375], [3.651, 2.92, 10.54], [0.722, 8.292, 9.908], [3.377, 1.341, 7.315], [7.566, 8.252, 15.989], [1.363, 6.176, 6.838], [8.788, 9.311, 16.171], [5.959, 2.256, 6.125], [4.233, 0.711, 14.402], [1.162, 3.162, 7.201], [6.44, 9.789, 7.083], [8.423, 5.611, 12.588], [1.044, 6.724, 9.999], [-0.001, 0.013, 10.02], [8.837, 1.728, 7.346], [5.156, 6.067, 6.006], [8.263, 9.516, 8.901], [6.666, 4.734, 7.745], [5.213, 7.354, 9.203], [-0.18, 4.58, 14.546], [4.788, 8.552, 5.459], [5.277, 2.417, 12.598], [4.746, 6.109, 10.107], [4.737, 2.256, 7.225], [5.014, 10.275, 12.233], [1.644, 3.34, 8.757], [6.424, 5.077, 6.151], [5.353, 0.959, 13.286], [2.302, 0.05, 15.522], [2.776, 2.755, 13.063], [0.566, 4.055, 13.202], [8.926, 6.031, 8.016], [8.643, 1.626, 8.953], [3.774, 10.405, 6.731], [3.967, 3.256, 12.098], [8.821, 6.093, 11.139], [4.245, 7.67, 7.962], [7.83, 5.786, 5.65], [5.26, 8.653, 10.2], [1.404, 4.589, 6.514], [1.376, 9.59, 11.762], [8.213, 8.911, 11.985], [8.938, 6.659, 6.505], [8.978, 0.225, 6.733], [0.498, 1.414, 13.51], [2.813, 1.052, 8.812], [10.334, 5.849, 10.621], [2.304, 2.314, 9.824], [1.233, 2.283, 11.071], [3.818, 6.203, 11.44], [6.702, 8.399, 12.51], [8.029, 9.513, 7.291], [8.539, 0.295, 15.55], [9.022, 1.054, 23.13], [3.774, 8.888, 22.029], [0.276, 7.449, 23.554], [5.523, 1.053, 23.131], [0.166, 2.62, 18.337], [9.022, 6.304, 23.129], [3.676, 9.058, 19.844], [2.024, 7.771, 21.737], [7.272, 8.891, 22.032], [2.024, 6.3, 23.126], [5.944, 1.522, 18.534], [0.27, 5.008, 23.496], [0.273, 3.637, 22.028], [9.152, 5.42, 19.376], [7.268, 5.01, 23.503], [1.888, -0.134, 19.451], [0.262, 9.169, 19.859], [7.274, 2.203, 23.556], [8.688, 9.449, 17.798], [5.524, 2.523, 21.741], [1.104, 0.781, 17.508], [7.275, 7.452, 23.557], [3.773, 7.449, 23.555], [7.272, 3.64, 22.031], [0.205, 3.856, 19.906], [7.228, 7.876, 18.115], [5.333, -0.13, 19.439], [7.265, 9.347, 19.853], [2.023, 2.521, 21.736], [3.771, 2.2, 23.555], [3.821, 7.744, 18.019], [7.268, -0.239, 23.505], [9.011, -0.199, 21.546], [6.81, 0.797, 14.012], [3.751, 6.384, 19.545], [0.276, 2.199, 23.554], [2.019, -0.204, 21.544], [2.013, 5.27, 19.364], [0.373, 6.314, 19.638], [7.363, 6.482, 19.611], [3.954, 2.677, 18.202], [3.687, 1.743, 16.464], [9.126, 6.698, 17.656], [0.365, 1.221, 19.815], [0.274, 8.887, 22.028], [9.022, 7.775, 21.741], [5.519, -0.2, 21.545], [0.27, -0.242, 23.498], [3.773, 3.638, 22.028], [2.02, 5.046, 21.544], [8.766, 1.556, 18.445], [1.777, 7.506, 14.796], [5.524, 6.301, 23.13], [5.517, 5.05, 21.543], [5.556, 5.297, 19.411], [2.052, 3.534, 18.138], [9.128, 3.969, 17.869], [3.774, -0.242, 23.5], [9.107, 3.495, 14.74], [5.524, 7.774, 21.742], [3.559, 1.072, 19.356], [9.011, 5.05, 21.544], [7.311, 2.918, 17.993], [9.194, -0.098, 19.501], [9.023, 2.525, 21.741], [2.023, 1.051, 23.128], [0.295, 6.686, 16.431], [3.773, 5.007, 23.499], [7.151, 4.737, 15.395], [7.255, 3.879, 19.81], [2.066, 6.585, 17.597], [3.434, 0.914, 15.448], [5.504, 3.978, 17.835], [1.891, -0.1, 16.835], [0.634, 9.757, 13.764], [-0.236, 8.73, 15.884], [3.903, 3.893, 19.91], [7.854, 3.641, 15.227], [4.051, 7.695, 15.845], [9.759, 6.149, 14.699], [7.345, 2.361, 15.773], [2.4, 9.385, 17.61], [0.738, 9.471, 10.592], [9.067, 8.843, 13.336], [5.48, 9.136, 17.927], [0.703, 4.72, 15.922], [8.202, 10.374, 11.248], [5.585, 6.664, 17.846], [7.566, 1.132, 15.082], [7.566, 6.66, 14.246], [2.949, 7.576, 15.254]]}, "notes_on_the_results": {"known_limit": "Where our DFT code holds a lanthanide's 4f shell in the core, it uses pslibrary's PAW files with an added f projector. That projector was set by agreement with VASP, so a repeat in VASP isn't wholly independent. "}, "run_times": ["melt and quench of 2 cells with the learned potential PET-MAD, 64 runs (164 atoms): 2,184 to 7,458 s each on 4 vCPUs (AMD EPYC, Intel Xeon).", "r²SCAN relaxation in our DFT code, 128 runs (164 atoms): 127 to 865 s each on 16 vCPUs (AMD EPYC, Intel Xeon).", "HSE06 single point in our DFT code, 4 runs (164 atoms): 640 to 742 s each on 16 vCPUs (AMD EPYC, Intel Xeon)."]}